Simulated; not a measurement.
{"formula": "FePtO4", "space_group": "I4_1md", "property": "Bader charges", "method": {"name": "r²SCAN+U (U = 2.5 eV on Fe), with Bader's analysis of the density", "program": "our DFT code", "known_error": "In our tests on over 100 crystals, our DFT code's and VASP's mean charges of an element differed by 0.01 e in the median, and by about 0.3 e at most, in perchlorates, where our DFT code's match a calculation with all the electrons."}, "notes": ["Sites are numbered by element in the order of the structure's list, and are given only where an element's atoms differ by 0.05 e or more.", "A Bader charge is not an oxidation state: in a salt it's usually smaller, and in an alloy it also counts how the atoms share the space.", "Our own script averages the atoms' charges, and gives any maximum of the density on a bond between two like atoms of a non-metal or metalloid to those atoms.", "Electrons between the atoms, as in an electride, count as an atom's unless the density has a maximum there.", "The values leave out spin–orbit coupling.", "The remaining notes are on the crystal's structure and ground state.", "The magnetic orders were compared without spin–orbit coupling, which is strong on Pt, and can change which is lowest.", "r²SCAN+U can choose the wrong magnetic order, or give one to a crystal that really has none."], "caution": "The crystal's structure or ground state is in some doubt; see the notes after the results.", "values": {"mean_charges_e": {"Fe": 1.97, "Pt": 1.86, "O": -0.96}, "charges_of_unlike_sites_e": {"O1": -0.91, "O2": -1.01}, "mean_basin_volumes_Å3": {"Fe": 7.5, "Pt": 11.8, "O": 11.2}}, "structure": {"cell": {"a": 6.414, "c": 6.243}, "sites": [["Fe", "4a", 0, 0, 0], ["Pt", "4a", 0, 0, 0.483], ["O", "8b", 0, 0.1948, 0.7369], ["O", "8b", 0, 0.1955, 0.242]], "relaxed_in": "r²SCAN+U (U = 2.5 eV on Fe)", "starting_structure": "a calculated one from the Alexandria database"}, "ground_state": {"method": "r²SCAN+U", "program": "our DFT code", "energy_above_hull_meV_per_atom": 30, "magnetic_order": "ferrimagnetic"}, "notes_on_the_results": {"notes": ["The remaining notes are on the crystal's structure and ground state.", "The crystal comes out as a metal with its U, which suits insulators: a U favours moments, and an order of charges or orbitals that would open a gap can be missed."]}, "run_times": {"this_property": ["Our DFT code, r²SCAN+U single point with Bader charges (12 atoms, 9×9×9 k-mesh, spin-polarised): 50 s on 16 vCPUs (AMD EPYC)."]}}